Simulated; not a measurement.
{"formula": "Ba2Si5N8", "space_group": "Pmn2_1", "property": "piezoelectric response", "method": {"name": "r²SCAN, from the Berry phases and stresses of strained cells, the Born charges and the vibrations at Γ, at 0 K", "program": "dft", "known_error": "In our tests of r²SCAN on three crystals like wurtzite, d₃₃ was 2 to 20% from the measured one, and a soft crystal's coefficients, or those whose electrons' and atoms' parts largely cancel, can be much further off."}, "notes": ["The coefficients are the independent ones of one domain, in Voigt's notation, with x along a and y in the plane of a and b. e is for a held strain, and d for a free crystal.", "The remaining notes are on the crystal's structure and ground state.", "The gap in r²SCAN is typically 20 to 30% too narrow, by our tests."], "caution": "Some of these results are doubtful; see the notes after them.", "values": {"largest_longitudinal_e_C_per_m2": 0.19, "largest_longitudinal_d_pC_per_N": 1.0, "largest_shear_d_pC_per_N": 1.7, "size_of_hydrostatic_d_pC_per_N": 0.1, "largest_longitudinal_g_mV_m_per_N": 9.0, "largest_thickness_coupling_k2_percent": 0.1, "largest_shear_thickness_coupling_k2_percent": 0.3, "largest_clamped_film_e31f_C_per_m2": 0.24, "largest_harvesting_figure_GPa": 0.5, "e_C_per_m2": {"e15": 0.18, "e24": 0.07, "e31": 0.14, "e32": 0.1, "e33": -0.19}, "d_pC_per_N": {"d15": 1.7, "d24": 0.6, "d31": 0.5, "d32": 0.6, "d33": -1.0}, "elastic_constants_GPa": {"C11": 364, "C12": 76.6, "C13": 80.8, "C22": 322, "C23": 124, "C33": 317, "C44": 113, "C55": 105, "C66": 91.5}}, "structure": {"cell": {"a": 5.784, "b": 6.968, "c": 9.387}, "sites": [["Ba", "2a", 0, 0.1201, 0], ["Ba", "2a", 0, 0.1442, 0.3676], ["Si", "2a", 0, 0.5804, 0.9072], ["Si", "2a", 0, 0.6001, 0.4712], ["Si", "2a", 0, 0.9475, 0.6903], ["Si", "4b", 0.2493, 0.6639, 0.1887], ["N", "2a", 0, 0.4235, 0.6031], ["N", "2a", 0, 0.5818, 0.0973], ["N", "2a", 0, 0.8014, 0.8386], ["N", "2a", 0, 0.8242, 0.5327], ["N", "4b", 0.2383, 0.0947, 0.6982], ["N", "4b", 0.2469, 0.554, 0.3611]], "relaxed_in": "r²SCAN", "starting_structure": "a calculated one from the Materials Project"}, "ground_state": {"method": "r²SCAN", "program": "dft", "energy_above_hull_meV_per_atom": 0, "magnetic_order": "none"}, "notes_on_the_results": {"notes": ["The longitudinal e is largest in size along c, at −0.19 C/m². Of that, −0.27 comes from the electrons with the atoms held, and +0.08 from the atoms' shifts, to which the vibration at 763 cm⁻¹ (74% N and 26% Si, by kinetic energy) gives +0.31.", "A plate's most nearly longitudinal thickness vibration has a coupling k² of up to 0.1%, with the plate's normal along c. Along it, the static permittivity with the cell held is 12.0, and the stiffness against stretching is 317 GPa. A shear thickness vibration's k² is up to 0.3%, with the normal along a. Its motion is along (x, y, z) = (0.00, 0.00, 1.00), with an e of 0.18 C/m² in size and a stiffness at zero field of 105 GPa. The static permittivity along that normal is 12.2.", "In a film that its substrate holds in the plane, the transverse coefficient e₃₁,f, which is the charge on its faces for a stretch in the plane, is up to 0.24 C/m² in size, with the film's normal along (x, y, z) = (0.86, 0.00, 0.51). With that normal, e₃₁,f is −0.24 C/m² for a stretch along (x, y, z) = (−0.51, 0.00, 0.86), against +0.01 for one across that. Of the −0.24, −0.44 comes from the electrons with the atoms held, and +0.20 from the atoms' shifts, to which the vibration at 771 cm⁻¹ (69% N and 31% Si, by kinetic energy) gives +0.38. The harvesting figure e₃₁,f²/ε is up to 0.5 GPa, with the normal along (x, y, z) = (0.86, 0.00, 0.51), where the film's relative permittivity is 12.2.", "In size, the largest longitudinal d is 1.0 pC/N, along c. The largest voltage coefficient g of a plate with electrodes on its faces, which is d over the free crystal's permittivity, both along its normal, is 9.0 mV m/N, along c. The largest shear coefficient of any cut is 1.7 pC/N in size, with the field along a, and the shear in a plane that contains the field. The hydrostatic coefficient, which is the polarisation that an equal pressure on all sides gives, is 0.1 pC/N in size. For a field along the polar axis, in whichever sense gives the larger result, the least of the three principal strain coefficients is −0.6 pC/N. That is no further from zero than its error of 0.8 pC/N, so its sign isn't settled."]}, "run_times": {"this_property": ["r²SCAN DFPT Γ-point phonons, permittivity and Born charges with their ground state (30 atoms, 24 k-points, further k-points of its own for the field's response): 82 s on 16 vCPUs (AMD EPYC).", "r²SCAN single point with Berry-phase polarisation (30 atoms, 60 k-points): 90 s on 4 vCPUs (AMD EPYC).", "r²SCAN single point with Berry-phase polarisation, 6 runs (30 atoms, 60 k-points): 37 to 49 s each on 16 vCPUs, summing to 4.2 min.", "Together these used 94 vCPU-minutes."]}}